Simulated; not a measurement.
{"formula": "V3Mo3Ge2", "space_group": "R32", "property": "relaxed structure and formation energy", "method": {"name": "r²SCAN", "program": "dft", "known_error": "On alloys and other crystals with few anions or none in our tests, it missed measured formation enthalpies by 0.05 eV per atom and volumes by 1.5% on average. Its competing phases and elements may have used one too. Put on one zero, their energies agreed within 0.13 meV per atom in nine of ten, but about one magnetic run in fifty ended in another state."}, "notes": ["A learned potential took the relaxation's first steps, and DFT finished it. No distortion of lower symmetry was looked for, except any that an order of spins or orbitals brings, so the crystal may be unstable against one.", "The hull is built from a list of measured and predicted phases of these elements, in the same method. Most of those were relaxed by a learned potential and then loosely by DFT, which in a few left the potential's cell as it was.", "In our tests the cohesive energies of 22 transition metals missed by 0.4 eV per atom on average, and a compound carries its elements' errors in proportion.", "The states at the Fermi level are averaged over about 0.1 eV.", "The formation energy is relative to bcc V, bcc Mo and diamond Ge.", "Our list of phases has no other structure of this formula, so none was compared."], "structure": {"cell": {"a": 6.833, "c": 8.354}, "sites": [["V", "9d", 0.2529, 0, 0], ["Mo", "9e", 0.7519, 0, 0.5], ["Ge", "6c", 0, 0, 0.2416]], "relaxed_in": "r²SCAN", "before_relaxation": {"source": "a calculated one, made by putting other elements into a structure from the Materials Project or the Crystallography Open Database and relaxing it with the learned potential PET-OMat", "space_group": "R32", "cell": {"a": 6.873, "c": 8.413}, "sites": [["V", "9d", 0.2546, 0, 0], ["Mo", "9e", 0.7523, 0, 0.5], ["Ge", "6c", 0, 0, 0.243]]}}, "values": {"formation_energy_eV_per_atom": -0.36, "energy_above_hull_meV_per_atom": 0, "cohesive_energy_eV_per_atom": 5.19, "band_gap_eV": 0.0, "states_at_fermi_level_per_eV_per_atom": 0.39, "unenhanced_sommerfeld_coefficient_mJ_per_K2_per_mol_of_atoms": 0.93, "density_g_per_cm3": 8.64, "volume_Å3_per_atom": 14.08, "magnetic_order": "none", "dimensions_of_bonding": 3, "is_polar": false, "nearest_neighbours_Å": {"V–Mo": 2.41, "V–Ge": 2.66}, "neighbours": {"V": "6 Mo (2 at 2.41, 2 at 2.94 and 2 at 2.97 Å), 4 Ge (2 at 2.66 and 2 at 2.71 Å) and 4 V (2 at 2.94 and 2 at 2.99 Å)", "Mo": "6 V (2 at 2.41, 2 at 2.94 and 2 at 2.97 Å), 4 Ge (2 at 2.69 and 2 at 2.74 Å) and 4 Mo (2 at 2.94 and 2 at 2.96 Å)", "Ge": "6 V (3 at 2.66 and 3 at 2.71 Å) and 6 Mo (3 at 2.69 and 3 at 2.74 Å) [icosahedron]"}, "lowest_mixture_of_other_formulas": [{"formula": "VMo5Ge2", "space_group": "P-4m2", "share_of_atoms": 0.5, "formation_energy_eV_per_atom": -0.232, "structure_is_by_analogy": true}, {"formula": "V5MoGe2", "space_group": "P-4m2", "share_of_atoms": 0.5, "formation_energy_eV_per_atom": -0.379, "structure_is_from": "OQMD"}], "energy_above_that_mixture_meV_per_atom": -55}, "notes_on_the_results": {"notes": ["The relaxed crystal is itself among the listed phases, one built by analogy with a form of V₃Mo₃Si₂.", "No lower state came from starting with parallel spins."]}, "run_times": {"relaxation_and_ground_state": ["r²SCAN single point, 5 runs (8 atoms): from 11 s (108 k-points, spin-polarised) to 21 s (864 k-points) on 4 vCPUs (AMD EPYC), summing to 73 s.", "r²SCAN relaxation (8 atoms, 500 k-points, 5 steps): 12 s on 16 vCPUs (AMD EPYC).", "r²SCAN single point with band energies (8 atoms, 500 k-points, bands at 213 k-points): 17 s on 16 vCPUs (AMD EPYC).", "Together these used 13 vCPU-minutes."]}}